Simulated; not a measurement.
{"formula": "Ba2ZnSe3", "space_group": "Pnma", "property": "phonon spectrum", "method": {"name": "harmonic phonons by finite displacements in r²SCAN+rVV10", "program": "The DFT code for the forces and phonopy 4.13 for the interpolation, with our own scripts for the force constants and sums", "known_error": "In our tests of r²SCAN on insulators without moments, the highest optical frequency at Γ, without any longitudinal shift, was typically 1.3% from the measured one (91 crystals) and the entropy at 298 K 1.2% (62), with nine in ten within about 6 and 4%, but one soft polar mode was 30% too low."}, "notes": ["The force constants are from frozen waves at 8 distinct wavevectors, on a superlattice that is at least 8 Å across.", "The LO–TO splitting is from Born charges and ε∞ found by perturbation theory with r²SCAN.", "On a superlattice under 10 Å across the displacements may be off by 5% or more, since it has few of the long waves on which they rest.", "The sums over the modes are given whether or not the crystal survives to each temperature, and leave out anharmonicity and thermal expansion.", "An instability between the calculated wavevectors could be missed, as could a weak one to a uniform strain.", "The Debye temperature is that of a Debye spectrum with the same mean frequency, and can lie far from the usual one, which rests on the sound waves.", "The dispersion's lines are in the reciprocal axes of the conventional cell, and run from Γ up to the wave that doubles the primitive cell. A point with * is interpolated, which is least sure for the lowest branches, and can make a real mode imaginary. At ζ = 0 the longitudinal modes have their shift for that direction. On a superlattice under 10 Å across, a low mode with * can be off by half or more, as one was in our test of HfVGe.", "Wavevectors q are in the reciprocal axes of the conventional cell.", "The remaining notes are on the crystal's structure and ground state.", "The gap in r²SCAN+rVV10 is typically 20 to 30% too narrow, by our tests."], "values": {"has_imaginary_modes": false, "highest_frequency_cm-1": 226, "optical_frequencies_at_gamma_cm-1": [34, 37, 38, 41, 55, 56, 56, 58, 58, 61, 64, 66, 72, 72, 73, 75, 76, 80, 84, 84, 85, 86, 87, 89, 89, 90, 94, 95, 99, 100, 103, 107, 113, 115, 115, 115, 117, 119, 119, 119, 120, 123, 124, 128, 128, 134, 138, 138, 141, 141, 142, 142, 145, 146, 146, 149, 156, 162, 163, 166, 168, 195, 195, 195, 201, 206, 207, 211, 225], "frequencies_at_zone_boundary_cm-1": {"q = (0, 0, 1/2)": [20, 20, 20, 20, 35, 35, 50, 50, 52, 52, 59, 59, 62, 62, 65, 65, 75, 75, 77, 77, 84, 84, 86, 86, 88, 88, 90, 90, 92, 92, 97, 97, 103, 103, 110, 110, 115, 115, 116, 116, 119, 119, 119, 119, 124, 124, 128, 128, 138, 138, 141, 141, 141, 141, 144, 144, 146, 146, 159, 159, 165, 165, 167, 167, 195, 195, 198, 198, 209, 209, 225, 225], "q = (1/2, 0, 1/2)": [36, 36, 37, 37, 38, 38, 49, 49, 60, 60, 63, 63, 63, 63, 64, 64, 68, 68, 74, 74, 79, 79, 84, 84, 84, 84, 86, 86, 95, 95, 96, 96, 103, 103, 107, 107, 117, 117, 118, 118, 118, 118, 118, 118, 126, 126, 127, 127, 135, 135, 140, 140, 141, 141, 145, 145, 150, 150, 151, 151, 167, 167, 172, 172, 196, 196, 197, 197, 213, 213, 219, 219], "q = (1/2, 0, 0)": [37, 37, 38, 38, 40, 40, 50, 50, 55, 55, 58, 58, 62, 62, 69, 69, 69, 69, 75, 75, 81, 81, 83, 83, 85, 85, 88, 88, 93, 93, 97, 97, 98, 98, 107, 107, 116, 116, 118, 118, 118, 118, 121, 121, 126, 126, 127, 127, 135, 135, 141, 141, 141, 141, 145, 145, 149, 149, 151, 151, 166, 166, 173, 173, 195, 195, 199, 199, 211, 211, 220, 220], "q = (0, 1/2, 1/2)": [52, 52, 59, 59, 60, 60, 64, 64, 68, 68, 71, 71, 71, 71, 76, 76, 78, 78, 84, 84, 87, 87, 90, 90, 99, 99, 99, 99, 101, 101, 105, 105, 108, 108, 110, 110, 115, 115, 118, 118, 129, 129, 130, 130, 136, 136, 137, 137, 138, 138, 143, 143, 143, 143, 147, 147, 151, 151, 154, 154, 159, 159, 166, 166, 186, 186, 189, 189, 197, 197, 202, 202], "q = (0, 1/2, 0)": [52, 52, 59, 59, 60, 60, 64, 64, 64, 64, 73, 73, 75, 75, 75, 75, 78, 78, 84, 84, 85, 85, 90, 90, 98, 98, 100, 100, 102, 102, 103, 103, 109, 109, 110, 110, 114, 114, 118, 118, 129, 129, 130, 130, 137, 137, 137, 137, 138, 138, 140, 140, 145, 145, 147, 147, 151, 151, 153, 153, 159, 159, 166, 166, 186, 186, 189, 189, 197, 197, 202, 202], "q = (1/2, 1/2, 1/2)": [56, 56, 56, 56, 62, 62, 62, 62, 69, 69, 69, 69, 75, 75, 75, 75, 82, 82, 82, 82, 85, 85, 85, 85, 98, 98, 98, 98, 106, 106, 106, 106, 110, 110, 110, 110, 113, 113, 113, 113, 132, 132, 132, 132, 136, 136, 136, 136, 142, 142, 142, 142, 145, 145, 145, 145, 151, 151, 151, 151, 160, 160, 160, 160, 186, 186, 186, 186, 201, 201, 201, 201], "q = (1/2, 1/2, 0)": [57, 57, 57, 57, 61, 61, 61, 61, 69, 69, 69, 69, 74, 74, 74, 74, 84, 84, 84, 84, 85, 85, 85, 85, 98, 98, 98, 98, 106, 106, 106, 106, 110, 110, 110, 110, 113, 113, 113, 113, 132, 132, 132, 132, 137, 137, 137, 137, 141, 141, 141, 141, 146, 146, 146, 146, 151, 151, 151, 151, 160, 160, 160, 160, 186, 186, 186, 186, 201, 201, 201, 201]}, "dispersion_cm-1": {"(ζ, 0, 0)": {"ζ = 0": [0, 0, 0, 34, 37, 38, 41, 55, 56, 57, 58, 58, 61, 64, 66, 72, 72, 73, 75, 76, 80, 84, 84, 85, 86, 87, 89, 90, 93, 94, 99, 100, 101, 103, 107, 113, 115, 115, 117, 119, 119, 119, 120, 121, 123, 124, 128, 128, 134, 138, 141, 141, 142, 142, 145, 146, 146, 149, 153, 156, 162, 163, 166, 178, 195, 195, 195, 206, 207, 211, 216, 225], "ζ = 1/4*": [20, 21, 30, 37, 39, 41, 43, 50, 54, 54, 58, 60, 64, 64, 68, 69, 71, 73, 77, 79, 81, 82, 82, 83, 84, 84, 88, 89, 92, 95, 96, 99, 101, 104, 107, 109, 114, 116, 116, 117, 119, 119, 121, 122, 124, 125, 127, 128, 135, 136, 141, 141, 141, 142, 145, 146, 147, 149, 150, 154, 164, 165, 168, 177, 195, 195, 197, 203, 209, 212, 217, 223], "ζ = 1/2": [37, 37, 38, 38, 40, 40, 50, 50, 55, 55, 58, 58, 62, 62, 69, 69, 69, 69, 75, 75, 81, 81, 83, 83, 85, 85, 88, 88, 93, 93, 97, 97, 98, 98, 107, 107, 116, 116, 118, 118, 118, 118, 121, 121, 126, 126, 127, 127, 135, 135, 141, 141, 141, 141, 145, 145, 149, 149, 151, 151, 166, 166, 173, 173, 195, 195, 199, 199, 211, 211, 220, 220]}, "(0, ζ, 0)": {"ζ = 0": [0, 0, 0, 34, 37, 38, 41, 55, 56, 57, 58, 58, 61, 64, 66, 72, 72, 73, 75, 76, 80, 84, 84, 85, 86, 87, 89, 89, 90, 94, 95, 99, 100, 103, 107, 113, 115, 115, 115, 117, 119, 119, 119, 120, 123, 124, 128, 134, 138, 138, 140, 141, 141, 142, 145, 146, 146, 149, 156, 162, 163, 166, 168, 195, 195, 195, 195, 201, 206, 207, 211, 225], "ζ = 1/4*": [40, 44, 47, 48, 54, 58, 60, 62, 64, 65, 67, 67, 70, 70, 73, 75, 77, 78, 78, 79, 84, 84, 84, 87, 89, 92, 93, 96, 96, 98, 99, 101, 105, 107, 107, 108, 108, 112, 114, 116, 129, 129, 131, 131, 131, 132, 133, 134, 134, 135, 137, 138, 143, 144, 146, 146, 150, 152, 155, 156, 157, 162, 168, 185, 190, 192, 194, 197, 197, 201, 203, 211], "ζ = 1/2": [52, 52, 59, 59, 60, 60, 64, 64, 64, 64, 73, 73, 75, 75, 75, 75, 78, 78, 84, 84, 85, 85, 90, 90, 98, 98, 100, 100, 102, 102, 103, 103, 109, 109, 110, 110, 114, 114, 118, 118, 129, 129, 130, 130, 137, 137, 137, 137, 138, 138, 140, 140, 145, 145, 147, 147, 151, 151, 153, 153, 159, 159, 166, 166, 186, 186, 189, 189, 197, 197, 202, 202]}, "(0, 0, ζ)": {"ζ = 0": [0, 0, 0, 34, 37, 38, 41, 55, 56, 57, 58, 58, 61, 64, 66, 72, 72, 73, 75, 76, 80, 84, 84, 85, 86, 87, 89, 89, 93, 94, 95, 99, 103, 103, 108, 113, 115, 115, 115, 117, 119, 119, 120, 121, 123, 124, 128, 128, 138, 138, 141, 141, 142, 142, 143, 145, 146, 146, 156, 162, 163, 166, 166, 168, 195, 195, 196, 201, 207, 211, 225, 226], "ζ = 1/4*": [10, 10, 18, 29, 29, 45, 45, 49, 54, 56, 58, 59, 60, 64, 64, 67, 74, 75, 75, 79, 82, 84, 84, 86, 87, 88, 89, 89, 92, 94, 95, 100, 101, 104, 109, 112, 115, 115, 116, 117, 118, 119, 120, 120, 123, 124, 128, 128, 138, 138, 141, 141, 142, 142, 143, 145, 145, 146, 157, 162, 163, 166, 166, 168, 195, 195, 197, 200, 208, 210, 225, 225], "ζ = 1/2": [20, 20, 20, 20, 35, 35, 50, 50, 52, 52, 59, 59, 62, 62, 65, 65, 75, 75, 77, 77, 84, 84, 86, 86, 88, 88, 90, 90, 92, 92, 97, 97, 103, 103, 110, 110, 115, 115, 116, 116, 119, 119, 119, 119, 124, 124, 128, 128, 138, 138, 141, 141, 141, 141, 144, 144, 146, 146, 159, 159, 165, 165, 167, 167, 195, 195, 198, 198, 209, 209, 225, 225]}}, "density_of_states": {"bin_width_cm-1": 20, "percent_of_modes": [0, 2, 9, 15, 16, 14, 15, 14, 4, 7, 4, 0]}, "mean_frequency_cm-1": 115, "mean_frequency_by_element_cm-1": {"Ba": 88, "Zn": 135, "Se": 126}, "debye_temperature_of_the_mean_frequency_K": 220, "widest_gap_cm-1": 0, "zero_point_energy_meV_per_atom": 21.4, "vibrational_free_energy_meV_per_atom": {"50 K": 20, "100 K": 14, "200 K": -13, "298 K": -51, "600 K": -213, "1000 K": -487}, "vibrational_entropy_J_per_K_mol_atoms": {"50 K": 6.4, "100 K": 17.5, "200 K": 32.7, "298 K": 42.2, "600 K": 59.4, "1000 K": 72.0}, "isochoric_heat_capacity_J_per_K_mol_atoms": {"50 K": 11.7, "100 K": 19.7, "200 K": 23.4, "298 K": 24.2, "600 K": 24.8, "1000 K": 24.9}, "isochoric_specific_heat_at_298_K_J_per_g_K": 0.252, "mean_on_site_force_constant_N_per_m": {"Ba": 71, "Zn": 81, "Se": 82}, "rms_displacement_along_one_axis_at_298_K_Å": {"Ba": 0.105, "Zn": 0.11, "Se": 0.102}, "rms_displacement_along_one_axis_at_0_K_Å": {"Ba": 0.04, "Zn": 0.048, "Se": 0.045}, "rms_displacement_by_axis_at_298_K_Å": {"Ba": {"a": 0.111, "b": 0.098, "c": 0.105}, "Zn": {"a": 0.108, "b": 0.116, "c": 0.106}, "Se": {"a": 0.103, "b": 0.101, "c": 0.101}}}, "structure": {"cell": {"a": 9.105, "b": 4.402, "c": 17.648}, "sites": [["Ba", "4c", 0.0816, 0.25, 0.2121], ["Ba", "4c", 0.2505, 0.25, 0.9562], ["Zn", "4c", 0.1372, 0.25, 0.6355], ["Se", "4c", 0.1823, 0.25, 0.7731], ["Se", "4c", 0.375, 0.25, 0.5708], ["Se", "4c", 0.4934, 0.25, 0.1017]], "relaxed_in": "r²SCAN+rVV10", "starting_structure": "a calculated one from the Materials Project"}, "ground_state": {"method": "r²SCAN+rVV10", "program": "dft", "energy_above_hull_meV_per_atom": 0, "magnetic_order": "none"}, "notes_on_the_results": {"notes": ["The optical frequencies at Γ are without the shift of the longitudinal modes, which takes none above the highest.", "The zone's boundary is listed only where a wave doubles the cell. The softest mode there has 48% of its kinetic energy on Ba, 40% on Se and 11% on Zn, and moves the atoms mostly along b.", "The spectrum has no gap wider than 6 cm⁻¹."]}, "run_times": {"this_property": ["r²SCAN+rVV10 single point, 99 runs: from 32 s (24 atoms, 48 k-points) to 2.7 min (48 atoms, 24 k-points) on 16 vCPUs (AMD EPYC), summing to 2.1 h.", "r²SCAN DFPT permittivity and Born charges with their ground state (24 atoms, 30 k-points, further k-points of its own for the field's response): 2.9 min on 16 vCPUs (AMD EPYC).", "phonopy, phonon spectrum and thermal properties from given force constants (24 atoms): 4 s on 4 vCPUs (AMD EPYC).", "phonopy, phonon density of states from given force constants (24 atoms): 2 s on 4 vCPUs (AMD EPYC).", "phonopy, phonon dispersion from given force constants (24 atoms): 2 s on 4 vCPUs (AMD EPYC).", "Together these used 35 vCPU-hours."]}}